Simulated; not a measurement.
{"formula": "Na3MnIn3Cl8", "space_group": "R-3m", "property": "effective masses", "method": {"name": "r²SCAN+U+rVV10 without spin–orbit coupling or phonons, as the bare bands' conductivity masses, averaged over each edge's carriers at 300 K", "program": "The DFT code and BoltzTraP2 26.3.1", "known_error": "We have no test on magnets, whose masses depend strongly on the functional and the U."}, "notes": ["A carrier's mass is the harmonic mean over directions.", "The distance to the next band is the least at one k-point, among the states within 0.1 eV of the edge.", "Spin–orbit coupling on its heavy atoms can change the masses markedly.", "The moments are held in their order, which a real crystal may have lost at 300 K. Another order, even of nearly the same energy, can halve or double a heavy mass.", "These masses can depend strongly on the U, and with the same U two codes differed by a quarter in one of our tests. Real carriers in such a crystal may hop as small polarons, which are left out.", "The remaining notes are on the crystal's structure and ground state.", "In our tests on five chlorides and bromides, the gap in r²SCAN with a U was up to 1.5 eV too narrow.", "r²SCAN+U+rVV10 can choose the wrong magnetic order, or give one to a crystal that really has none."], "caution": "The crystal's structure or ground state is in some doubt; see the notes after the results.", "structure": {"cell": {"a": 7.92, "c": 22.274}, "sites": [["Na", "9d", 0.5, 0, 0.5], ["Mn", "3b", 0, 0, 0.5], ["In", "9e", 0.5, 0, 0], ["Cl", "6c", 0, 0, 0.2359], ["Cl", "18h", 0.154, 0.846, 0.5655]], "relaxed_in": "r²SCAN+U+rVV10 (U = 1.7 eV on Mn)", "starting_structure": "a calculated one from the Alexandria database"}, "values": {"electron_mass_mₑ": 0.63, "electron_masses_by_direction_mₑ": {"in the ab plane": 0.58, "along c": 0.78}, "electron_density_of_states_mass_mₑ": 0.62, "effective_density_of_conduction_states_at_300_K_per_cm3": 1.2e+19, "distance_to_the_next_conduction_band_of_its_spin_eV": 0.46, "hole_mass_mₑ": 1.5, "hole_masses_by_direction_mₑ": {"in the ab plane": 5.4, "along c": 0.63}, "hole_density_of_states_mass_mₑ": 3.1, "effective_density_of_valence_states_at_300_K_per_cm3": 1.4e+20, "distance_to_the_next_valence_band_of_its_spin_eV": 0.0}, "ground_state": {"method": "r²SCAN+U+rVV10", "program": "dft", "energy_above_hull_meV_per_atom": 51, "magnetic_order": "antiferromagnetic", "kind_of_order_is_decided_in_this_method": false}, "notes_on_the_results": {"notes": ["The magnetic cell is twice as large as the crystal's primitive cell. That folds the bands, so the next band can be the same one, brought from another wavevector.", "The remaining notes are on the crystal's structure and ground state.", "The magnetic order is undecided, since the lowest states are too close to rank with confidence. The spins lie 7.9 Å or more apart and hardly couple, so they would be paramagnetic at all but the lowest temperatures."]}, "run_times": {"this_property": ["r²SCAN+U+rVV10 single point with band energies, 6 runs (30 atoms, 64 k-points, spin-polarised): from 32 s (bands at 22 k-points) to 5.9 min (bands at 320 k-points) on 16 vCPUs (Intel Xeon), summing to 18 min.", "BoltzTraP2, band interpolation and Boltzmann transport (30 atoms, 16 bands, 459 irreducible k-points): 10 s on 4 vCPUs (AMD EPYC).", "Together these used 4.9 vCPU-hours."]}}